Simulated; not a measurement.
{"formula": "Mg2C", "space_group": "Fm-3m", "property": "point defect", "of": {"defect": "interstitial C"}, "method": {"name": "r²SCAN supercell at one k-point, searched from several starting structures in PBEsol, corrected for its size, and set against HSE06's band edges", "program": "VASP 6.6.1, with our DFT code for the band edges and the permittivity, and pydefect 0.10.1 for the correction", "known_error": "This sort of defect wasn't checked systematically, but donors' levels deeper than 0.1 eV were 0.4 eV from measured ones on average, and anion vacancies' 0.6 eV; formation energies were 0.5 eV off for Schottky and Frenkel pairs, nearly all in halides, and a like calculation of neutral oxygen vacancies was 0.8 eV off."}, "notes": ["Aligned by the mean electrostatic potential, HSE06's valence-band top lies 0.40 eV below r²SCAN's, and its conduction-band bottom 0.11 eV below r²SCAN's, whose gap is 1.11 eV with the supercell's settings. Unless it is said below, a deep level stays put while those edges move, so its depth changes by that edge's shift.", "Only the nearest neighbours are listed, so longer bonds may be left out.", "The remaining notes are on the crystal's structure and ground state.", "The gap in r²SCAN is typically 20 to 30% too narrow, by our tests."], "caution": "Some of these results are doubtful; see the notes after them.", "structure": {"cell": {"a": 5.422}, "sites": [["Mg", "8c", 0.25, 0.25, 0.25], ["C", "4a", 0, 0, 0]], "relaxed_in": "r²SCAN", "starting_structure": "a calculated one from the Materials Cloud three-dimensional crystals database, as copied in the data set Massive Atomic Diversity"}, "values": {"host_band_gap_eV": 1.4, "stable_charges": [2, 1], "further_charges_may_be_stable": true, "transition_levels": [{"charges": "+2/+1", "above_valence_band_eV": null, "below_conduction_band_eV": null}], "formation_energy_with_fermi_level_at_valence_band_top_eV": {"+2": 0.41, "+1": null}, "formation_energy_with_fermi_level_in_mid_gap_eV": null, "growth_for_these_energies": {"favours_the_defect": "most", "chemical_potentials_from_elements_at_0_K_eV": {"C": 0.0}, "in_equilibrium_with": ["the phases into which the crystal would decompose, in its place", "elemental C"]}, "unpaired_electrons": {"+2": 0, "+1": 1}}, "ground_state": {"method": "r²SCAN", "program": "our DFT code", "energy_above_hull_meV_per_atom": 161, "magnetic_order": "none"}, "notes_on_the_results": {"notes": ["Charges from +4 to −2 were calculated, in a supercell of 60 atoms whose images lie 10.1 Å apart. There, at one mean-value k-point, away from Γ, VASP relaxed 25 defect structures with PBEsol, and then, with r²SCAN, the best at each charge that the defect held. A relaxation stops, often at its first step in the second functional, once it is predicted to gain under 4 meV more in the first or 8 meV in the second, and that gain is counted. One that runs out of steps may have up to 50 meV left. The size correction (after Kumagai and Oba) uses a static permittivity of 15.1.", "It isn't known whether the defect can turn negative.", "At a charge of +2, it has 1 C at 1.27 Å. At a charge of +1 the defect has the localised electron. 28% of its orbital is on one C, with 28% on another C nearby. The first C's 6 bonds to Mg, of 2.15 to 2.58 Å, shorten by between 0.03 and 0.11 Å.", "These energies put the crystal 161 meV per atom above its competing phases of other formulas, so it is taken as level with them, which narrows the chemical potentials' range or fixes them.", "The following capture's numbers are only for information, and aren't settled, since the energy of one of its two charges isn't. At a charge of +1 the defect can capture a hole from the valence-band top, which frees 0.59 eV. The atoms then move, by 1.2 amu^½ Å in mass-weighted distance, and give 0.38 eV to phonons, so the emission peaks at 0.22 eV. Of that relaxation, 0.10 eV is the correction for the cell's size, mostly for the ions' polarisation beyond it. The motion and its forces are only those within the cell. By the forces that set off that motion, the phonons' mean energy is 104 meV, and so the Huang–Rhys factor is 3.6. That makes the band 0.47 eV wide at half its height in the cold, and 0.47 eV at 300 K. The two states' parabolas cross 0.03 eV up, which is the classical barrier to capture without light. Any error in HSE06's gap passes into these energies.", "These further numbers aren't settled. By r²SCAN's own states, at +2, +1, 0, −1 and −2, without the trapped one, (+1/0) lies 0.03 eV below the conduction-band bottom.", "At a charge of +1 the electron is loosely trapped. In our tests such ones came out up to 1.1 eV deeper than in HSE06, so that charge's energy and levels aren't settled. Whether a charge more negative than +1 is stable isn't known, since that turns on an energy that this method can't give.", "These numbers aren't settled, and are only for information. With the Fermi level at the valence-band top, the formation energy came out at 1.00 eV at a charge of +1, 2.38 eV or less at 0 and 6.93 eV at −2. A bound isn't a run's energy, but that of the next charge with a weakly bound carrier added. A localised carrier's energy is from an orbital of the distorted cell without it, and moves with its band edge from r²SCAN to HSE06. Counted from the valence-band top, the runs put the level (+2/+1) at 0.59 eV. In mid-gap the formation energy came out at 1.69 eV.", "No growth is in equilibrium with so unstable a crystal. Its own atoms' chemical potentials are on average 0.16 eV higher than those that are used, and one element's may be many times that, which would shift the formation energies, but not the levels."]}, "run_times": {"this_property": ["Our DFT code, r²SCAN single point (3 atoms, 6×6×6 k-mesh): 4 s on 4 vCPUs (AMD EPYC).", "Our DFT code, HSE06 single point with band energies, 2 runs (3 atoms, 7×7×7 k-mesh): 7 s (bands at 1 k-point) and 10 s (bands at 3 k-points) on 16 vCPUs (AMD EPYC).", "Our DFT code, r²SCAN single point with band energies (3 atoms, 432 k-points, bands at 4 k-points): 4 s on 4 vCPUs (AMD EPYC).", "Our DFT code, r²SCAN DFPT Γ-point phonons, permittivity and Born charges with their ground state (3 atoms, 7×7×7 k-mesh, further k-points of its own for the field's response): 9 s on 4 vCPUs (AMD EPYC).", "pydefect, finite-size charge corrections, 28 runs: 1 to 3 s each on 4 vCPUs, summing to 62 s.", "Its runs, timed or not, include those on the perfect crystal, and any on an element, but not those behind its hull of competing phases."]}}